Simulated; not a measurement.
{"formula": "Fe2Co", "space_group": "P4/mmm", "property": "magnetocrystalline anisotropy and orbital moments", "method": {"name": "r²SCAN with spin–orbit coupling, in the projected form, by second variation, summed by tetrahedra", "program": "dft", "known_error": "On 20 ferromagnetic metals in our tests, given their measured structures and orders, it had the measured easy direction for 16 and the anisotropy constant within a factor of two for 10, but another order can reverse its sign. r²SCAN has no unique form for spins that can tilt. On 60 random magnets with small cells, in the DFT code but with smearing, older PAW data and coarser k-meshes, the spin–orbit part in its multicollinear form, which we trust less, differed from the projected form's by a median of 21%, and had the other sign for 6. In the projected form, second variation came within 10% of self-consistent runs for 56 of the 58 of those that had both."}, "notes": ["The anisotropy field is 2K/M, the magnetic hardness is √(K/μ₀M²), and the bound on the energy product is for a coercivity as large as that field.", "The anisotropy is for 0 K, and includes the dipolar energy. We haven't tested the orbital moments against measurements.", "An element's sites are numbered as they come in the structure.", "The remaining notes are on the crystal's structure and ground state.", "r²SCAN puts the magnetic metals Cr, Fe and Co too low in energy beside many of their compounds, so one that has been made can seem unstable, most of all where that element is among its competing phases.", "r²SCAN can give a metal moments that are too large, or that the real one lacks, and can choose the wrong order."], "values": {"anisotropy_constant_MJ_per_m3": 0.12, "anisotropy_energy_meV_per_magnetic_atom": 0.0083, "easy_axis": "c", "direction_is_clear_of_the_k_point_error": true, "anisotropy_field_T": 0.12, "magnetic_hardness_parameter": 0.15, "bound_on_the_energy_product_kJ_per_m3": 220, "spin_magnetisation_T": 2.49, "orbital_moments_μB": {"spins along c": {"Fe1": 0.053, "Fe2": 0.053, "Fe3": 0.049, "Co": 0.067}, "spins along a": {"Fe1": 0.052, "Fe2": 0.051, "Fe3": 0.049, "Co": 0.067}}}, "measured": ["Measured on Fe2Co (phase not stated): saturation magnetisation 2.43 T (298 K, saturation induction, approximate composition)."], "structure": {"cell": {"a": 2.834, "c": 8.585}, "sites": [["Fe", "1a", 0, 0, 0], ["Fe", "1d", 0.5, 0.5, 0.5], ["Fe", "2g", 0, 0, 0.3295], ["Co", "2h", 0.5, 0.5, 0.1644]], "relaxed_in": "r²SCAN", "starting_structure": "a calculated one from the Alexandria database"}, "ground_state": {"method": "r²SCAN", "program": "dft", "energy_above_hull_meV_per_atom": 1, "magnetic_order": "ferromagnetic"}, "notes_on_the_results": {"notes": ["Spin–orbit coupling is added to the collinear state by second variation. In r²SCAN the spin moments within atomic spheres are Fe1 3.05, Fe2 2.78, Fe3 2.93, Co 1.93 μB. The magnetic atoms are taken to be those of Fe1, Fe2, Fe3 and Co.", "The easy axis is c. Spins at right angles to it, along a, cost 0.0083 meV per magnetic atom more, so K = 0.116 MJ/m³, to within about 0.019 from the k-points and how they are summed.", "In meV per magnetic atom, the energy along a less that along c is made of +0.0072 from spin–orbit coupling in second variation with smearing, +0.0017 from removing the smearing and −0.0007 from the dipolar fields between the atoms (without a sample's shape). Half the change in each element's spin–orbit energy is Fe +0.0103, Co −0.0032. That splits what two elements cause together equally between them, and would add up to the first part if second order were exact.", "Orbital moments are means over a site's atoms, projected on orthogonalised (Löwdin) atomic orbitals, in second variation, and positive where parallel to the atom's spin.", "The dipolar part is summed over the spin density of the run without spin–orbit coupling. It leaves out each atom's field on itself, taking an atom to be all the points that lie nearest to it. With touching spheres as the atoms, it would be −0.0006 meV per magnetic atom, in place of −0.0007.", "In its projected form, r²SCAN sees the spin density only along the direction that is being tested, so a tilt of the spins away from that direction has no exchange field.", "The finest k-mesh has 3,888 points. The directions' energies are summed on it by tetrahedra, which have no smearing but converge more slowly with the k-mesh. The density, the spin and orbital moments and the elements' shares have a Gaussian smearing of 0.1 eV. The PAW data and the cutoff, of 561 eV, are the defaults of the DFT code."]}, "run_times": {"this_property": ["r²SCAN single point (6 atoms, 486 k-points, spin-polarised): 11 s on 4 vCPUs (Intel Xeon).", "NumPy and SciPy, dipolar sum over the spin density: 2 s on 4 vCPUs (Intel Xeon).", "r²SCAN single point with force-theorem magnetic anisotropy, continued from the converged state (6 atoms, 486 k-points, 3,888-point k-mesh for the non-self-consistent bands, spin-polarised): 2.4 min on 4 vCPUs (Intel Xeon).", "Together these used 10 vCPU-minutes."]}}